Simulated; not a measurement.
{"formula": "GaAl3O6", "space_group": "R-3", "property": "vacancy", "of": {"defect": "Ga vacancy", "charge": 0}, "method": {"name": "r²SCAN supercell, relaxed in a fixed cell", "program": "dft", "known_error": "In 25 pure metals the vacancy's energy was 0.3 eV from the measured one on average and up to 1.1 eV off, and five vacancies other than O's in compounds with a gap were 0.2 to 1.1 eV too low; no alloy or metallic compound was checked, and of magnetic compounds only two oxides, whose O vacancies were 0.3 and 0.9 eV too high."}, "notes": ["It is in a supercell of 140 atoms that repeats every 11.4 Å.", "In the compound the chemical potential of Ga is at most its element's, and wherever it is lower, the vacancy costs less by as much.", "Only the neutral defect was calculated, though in a crystal with a gap a charged one may cost less.", "The remaining notes are on the crystal's structure and ground state.", "The gap in r²SCAN is typically 20 to 30% too narrow, by our tests."], "caution": "Some of these results are doubtful; see the notes after them.", "structure": {"cell": {"a": 4.816, "c": 26.233}, "sites": [["Ga", "6c", 0, 0, 0.0722], ["Al", "6c", 0, 0, 0.1751], ["Al", "6c", 0, 0, 0.3246], ["Al", "6c", 0, 0, 0.4272], ["O", "18f", 0.0011, 0.3114, 0.1259], ["O", "18f", 0.0115, 0.7051, 0.3746]], "relaxed_in": "r²SCAN", "starting_structure": "an ordered model of a disordered alloy, made by putting other elements into a structure from the Materials Project or the Crystallography Open Database and relaxing it with the learned potential PET-OMat"}, "values": {"formation_energy_with_its_atom_put_in_its_element_eV": 9.87, "the_same_with_no_atom_moved_eV": 10.75, "element_as": "α-Ga (space group Cmce)", "change_of_net_moment_muB": 3.0}, "ground_state": {"method": "r²SCAN", "program": "dft", "energy_above_hull_meV_per_atom": 13, "magnetic_order": "none"}, "notes_on_the_results": {"notes": ["Relaxing moves the nearest atoms: 6 O by 0.11 Å outwards on average.", "The crystal's gap in r²SCAN is 5.83 eV, and the vacancy leaves 2.0 electrons in it, about 0.4 eV above the valence band, and 3.0 empty states in it, about 0.7 eV above the valence band.", "Many real oxides, nitrides and halides trap a hole on one or two anions beside a cation's vacancy, and a functional without exact exchange tends to spread it. So such a vacancy's empty levels may lie much deeper in the gap, and nothing here shows that it is a shallow acceptor.", "A learned potential (PET-OMat) gave DFT its first guess. It also pushed the atoms around this vacancy to look for other minima, and the lowest that it reached in that way led DFT to a higher form. Four further starting structures for DFT had a new bond between two of the vacancy's anions. Those gave no clearly lower form. Also relaxed: the same site from a pushed guess, 0.10 eV higher (its largest move is Ga's 1.89 Å, its shortest new contact is Ga–O at 1.99 Å and its highest filled level lies about 0.4 eV above the valence band); the same site from a starting structure with bonded anions, 0.49 eV higher (its largest move is O's 0.83 Å, its shortest new contact is O–O at 1.51 Å and its highest filled level lies about 0.6 eV above the valence band); the same site from a starting structure with bonded anions, 0.80 eV higher (its largest move is O's 1.70 Å, its shortest new contact is O–O at 1.39 Å and its highest filled level lies about 1.2 eV above the valence band); the same site from a starting structure with bonded anions, 1.46 eV higher; the same site from a starting structure with bonded anions, 1.50 eV higher."]}, "run_times": {"this_property": ["The learned potential PET-OMat, relaxations of a supercell with a vacancy (139 atoms, 1 defect position): 84 s on 16 vCPUs (AMD EPYC).", "r²SCAN relaxation in a fixed cell, 13 runs (9 k-points): from 33 s (140 atoms, 5 steps) to 4.3 min (139 atoms, spin-polarised, 8 steps) on 16 vCPUs (AMD EPYC), summing to 27 min.", "r²SCAN single point, 19 runs (139 atoms, spin-polarised): from 48 s (16 k-points) to 2.1 min (9 k-points) on 16 vCPUs (AMD EPYC), summing to 28 min.", "r²SCAN single point, 2 runs (20 atoms): 6 s (63 k-points) and 8 s (112 k-points) on 4 vCPUs (AMD EPYC).", "Together these used 15 vCPU-hours.", "Its runs, timed or not, include those on the perfect crystal, but not any shared ones behind its element's energy."]}}